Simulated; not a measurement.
{"what": "the Si 2p and O 1s XPS lines at a defect", "defect": "one of the stack's own Si–Si bonds", "passivant": "2 H", "place": "1.9 Å into the Si from interface 1, Si(001) under SiO₂", "stack": "SiO₂ on Si(001) (model 2)", "series": ["XPS lines: the passivants of one bond (at Si5–Si120, one of the stack's own Si–Si bonds) in a stack of SiO₂ on Si(001) (model 2), by the passivant"], "model": "The clean cell has 257 atoms and is 12.2 × 12.2 Å in the plane. It repeats 18 Å of Si and 12 Å of amorphous SiO₂, with no vacuum. In the plane the Si has r²SCAN's lattice constant (a = 5.444 Å). The film is one small, fully bonded network of about 2.2 g/cm³, which stands in for the glass. The channel's atoms with one, two and three bonds to O number 5, 4 and 3 at interface 1, and 3, 4 and 5 at interface 2. The cell is one of 48 networks that were annealed by switching bonds under a model of springs, with six H atoms on chosen sorts of site. The learned potential PET-MAD relaxed the lowest, and r²SCAN chose among eight for a low energy, a clean gap, a small field in the channel and a usual density. The cell was aged until 47 anneals and pushes with PET-MAD proposed nothing that r²SCAN put 0.01 eV lower. r²SCAN then relaxed its atoms and its period. A real interface has many local structures, and this is only one.", "method": "XPS binding energies by ΔSCF in VASP 6.6.1, with plane waves to 420 eV and PAW potentials, in the screened hybrid HSE06, the meta-GGA r²SCAN and the GGA PBEsol, each self-consistent. A binding energy is the total energy with one core electron taken from one atom, less the ground state's, with the atoms held. The valence electrons relax about the hole. The hole is spherical and has no spin, and the other core electrons are frozen, so there are no multiplets, spin–orbit splittings, satellites or widths. The structures were relaxed beforehand in our DFT code's HSE06. The runs have the one k-point (¼, ¼, ¼). The electron leaves the cell, and the hole's periodic images are removed by this study's own solution of Komsa and Pasquarello's model, with the layers' calculated optical permittivities. That leaves a lone hole at its nearest interface, with the thick layer on each side going on for ever, and with any layer of under 8.5 Å between them as it is. No layer has free carriers. The defect has the lowest form that a search found near its site, from starts that were built by rule or proposed by learned potentials. It's named as it was built, and its bonds show what it became. Only a few of the added and near atoms have a hole. Most near ones were picked for a bond to an added atom or for the largest change of their potential in our DFT code, so they aren't typical. Each charge has the spin that a search for lower electronic states found in our DFT code, and keeps it with the hole. Of the charges that stayed at the defect, those given are up to three that HSE06 has lowest as the Fermi level crosses the gap of Si, with the one at its top, and the neutral one of a bare O vacancy. None under −4 was tried, and those over +4 only for some impurities and added protons. The defect's own images are removed by that model too, with static permittivities, and its cell is lined up with the clean stack at the far atoms. The PAW files are H, O and Si_GW. VASP's warning from BRMIX comes once, as a charged cell's run starts from neutral atoms' densities, and is harmless there. Where mixing didn't settle, a run went on by direct minimisation, and any error from FEXCP is that first try's.", "known_errors": "Against measurements, this study's HSE06 values (r²SCAN's at metals) were off on average by 0.32 eV (28.4%) in 55 shifts of atoms at interfaces or defects (with the right sign in 50 of the 51 of 0.3 eV or more), 0.33 eV (12.1%) in 16 shifts between layers (with the right sign in 16 of the 16 of 0.3 eV or more) and 0.42 eV (42% of a typical shift of 1 eV) in 38 lines counted from another element's or from a metal's Fermi level. Our marks are 25% with nine right signs in ten for each of the first two groups, and 0.5 eV for the third. By those, the first misses. Without GeO₂'s values, whose miss led us to change Ge's PAW file, the first group was 0.29 eV (26.6%) off, and the first misses. 49 more measured values have no calculated one. A measured peak's assignment to a bonding is itself often inferred, and some were measured on another shell, as Ga's and Ge's 3d. Of the shifts in the first two groups, Si's 36 were 0.20 eV (10.8%) off; O's 12 were 0.50 eV (32.1%) off. As a test of the frozen core, HSE06's shifts between gas molecules were set against all-electron ΔSCF in PySCF: Si 2p was, on average over 5 shifts, 0.26 eV (12%) too large; O 1s was, on average over 15 shifts, 0.02 eV (1%) off. In r²SCAN, a cell of twice the area moved six shifts in three clean stacks by up to 0.04 eV (4% of a shift of 1 eV), and a 4 × 4 mesh of k-points by up to 0.01. A shift between two layers includes this model's interface dipole. Its error can only be judged from the band offsets, which have the functional's own error too. In our DFT code's HSE06 its barrier for holes from Si into amorphous SiO₂, as a mean over its interfaces, is 0.73 eV (16%) under the median of 4 laboratories' measurements. Over this study's defects the size checks average 0.02, 0.03 and 0.07 eV at charges 0, ±1 and ±2 (about 9, 3 and 6% of the initial-state changes), though far-reaching forms have none. At ±3 and ±4, where few have one, the correction for the defect's images averages 0.4 eV (25%). No higher charge has one, so those are the least sure. ", "notes": ["With the defect in charge 0, the named bond is still whole, and another has broken; Si5 lies 1.5 Å from its own site in the clean stack."], "conventions": "A shift is positive where the binding energy is higher, and counts from a layer's mean line in the clean stack: Si 2p from that of the Si and O 1s from that of the amorphous SiO₂. A mean line is that of the layer's regular inner atoms, with their mean initial state and the mean screening of up to three of them. A shift's initial-state part is that of the core's Kohn–Sham level in the ground state, and its final-state part is the rest, which comes from how the hole is screened. Each binding energy is calculated as a difference from the same line in a gas, and put on an absolute scale by the measured Si 2p at 107.3 eV in SiH₄ (as given in Ozaki, arXiv:1607.05544, 2016) and O 1s at 539.9 eV in H₂O (as given in Huang, J. Chem. Theory Comput., 20, 7990, 2024). A shift uses no measured value. The valence edge of Si is its bulk's, at the layer's middle in the clean stack, in each functional's own bands, and a crystal's includes spin–orbit coupling. Its distance from this cell's last filled level is our DFT code's, with r²SCAN's for PBEsol. A measurement from the Fermi level is higher by that level's height over the edge. An IAO charge is an atom's charge in our DFT code's intrinsic atomic orbitals, in HSE06, without the hole. Atoms keep their numbers in the clean stack. A depth counts from the plane that divides two layers, which an interface's own atoms can lie on either side of. Both interfaces are Si(001) under SiO₂. Added atoms follow the last. A change is an atom's binding energy with the defect, less its own in the clean stack. Places in Å count from the defect's centre, with z across the layers.", "mean_lines_of_the_clean_stack": [{"line": "Si 2p", "layer": "Si", "inner_atoms": 90, "of_which_a_hole_counts_in_the_mean": 1, "shift_eV": "the zero", "Si 2p binding energy from the valence edge of Si, eV": {"HSE06": 99.14, "r²SCAN": 99.29, "PBEsol": 99.61}, "standard_deviation_of_their_initial_state_shifts_in_PBEsol_eV": 0.09, "slope_of_the_layer's_initial_state_shifts_along_z_in_PBEsol_eV_per_nm": -0.01, "part of the line that is screening by the other layers, in the continuum model, eV": 0.02}, {"line": "Si 2p", "layer": "amorphous SiO₂", "inner_atoms": 15, "of_which_a_hole_counts_in_the_mean": 3, "shift_eV": {"HSE06": 4.08, "r²SCAN": 4.19, "PBEsol": 3.8}, "Si 2p binding energy from the valence edge of Si, eV": {"HSE06": 103.22, "r²SCAN": 103.48, "PBEsol": 103.42}, "standard_deviation_of_their_initial_state_shifts_in_PBEsol_eV": 0.16, "slope_of_the_layer's_initial_state_shifts_along_z_in_PBEsol_eV_per_nm": 0.08, "part of the line that is screening by the other layers, in the continuum model, eV": -0.25}, {"line": "O 1s", "layer": "amorphous SiO₂", "inner_atoms": 32, "of_which_a_hole_counts_in_the_mean": 3, "shift_eV": "the zero", "O 1s binding energy from the valence edge of Si, eV": {"HSE06": 532.24, "r²SCAN": 532.57, "PBEsol": 532.74}, "standard_deviation_of_their_initial_state_shifts_in_PBEsol_eV": 0.11, "slope_of_the_layer's_initial_state_shifts_along_z_in_PBEsol_eV_per_nm": 0.08, "part of the line that is screening by the other layers, in the continuum model, eV": -0.23}], "the_same_atoms_in_the_clean_stack": [{"atom": "Si5", "place": "1.3 Å into the Si from interface 1", "bonds_angstrom": {"O226": 1.615, "O238": 1.634, "Si111": 2.421, "Si120": 2.438}, "iao_charge": 1.03, "Si 2p shift, eV": {"HSE06": 1.71, "r²SCAN": 1.74, "PBEsol": 1.54}, "parts_of_PBEsol's_shift_eV": {"initial_state": 0.9, "final_state": 0.64}}, {"atom": "Si111", "place": "2.5 Å into the Si from interface 1", "bonds_angstrom": {"Si102": 2.352, "Si101": 2.399, "Si5": 2.421, "Si127": 2.439}, "iao_charge": -0.12, "Si 2p shift, eV": {"HSE06": 0.06, "r²SCAN": 0.05, "PBEsol": 0.05}, "parts_of_PBEsol's_shift_eV": {"initial_state": 0.03, "final_state": 0.02}}, {"atom": "Si120", "place": "2.6 Å into the Si from interface 1", "bonds_angstrom": {"O256": 1.694, "Si109": 2.358, "Si107": 2.373, "Si5": 2.438}, "iao_charge": 0.48, "Si 2p shift, eV": {"HSE06": 1.04, "r²SCAN": 1.03, "PBEsol": 0.9}, "parts_of_PBEsol's_shift_eV": {"initial_state": 0.67, "final_state": 0.23}}, {"atom": "O256", "place": "2.0 Å into the Si from interface 1", "bonds_angstrom": {"Si120": 1.694, "Si115": 1.694}, "bond_angles_degrees": [139], "iao_charge": -0.87, "O 1s shift, eV": {"HSE06": -1.46, "r²SCAN": -1.48, "PBEsol": -1.48}, "parts_of_PBEsol's_shift_eV": {"initial_state": 0.27, "final_state": -1.75}}], "with_the_defect": [{"charge": "0", "net_spin_moment_mu_B": 0, "Fermi levels at which our DFT code's HSE06 has it lowest of the charges that stayed at the defect, in eV over the valence edge of Si where that layer comes nearest, in a gap of 1.13 eV": [0.0, 1.13], "place": "1.3 Å into the Si from interface 1", "new_bonds_angstrom": {"Si5–H258": 1.48, "Si111–H259": 1.49}, "broken_bonds_angstrom": {"Si5–Si111": 4.06}, "atoms_with_a_hole": [{"atom": "Si5", "which": "bonded to the added H", "place": "0.6 Å into the Si from interface 1", "bonds_angstrom": {"H258": 1.477, "O226": 1.607, "O238": 1.636, "Si120": 2.363}, "iao_charge": 1.12, "Si 2p shift, eV": {"HSE06": 1.8, "r²SCAN": 1.87, "PBEsol": 1.62}, "parts_of_PBEsol's_shift_eV": {"initial_state": 0.56, "final_state": 1.06}, "change_eV": {"HSE06": 0.09, "r²SCAN": 0.12, "PBEsol": 0.08}, "parts_of_PBEsol's_change_eV": {"initial_state": -0.34, "final_state": 0.42}}, {"atom": "Si111", "which": "bonded to the added H", "place": "2.5 Å into the Si from interface 1", "bonds_angstrom": {"H259": 1.488, "Si102": 2.358, "Si101": 2.369, "Si127": 2.393}, "iao_charge": 0.07, "Si 2p shift, eV": {"HSE06": 0.15, "r²SCAN": 0.16, "PBEsol": 0.1}, "parts_of_PBEsol's_shift_eV": {"initial_state": -0.09, "final_state": 0.19}, "change_eV": {"HSE06": 0.09, "r²SCAN": 0.11, "PBEsol": 0.06}, "parts_of_PBEsol's_change_eV": {"initial_state": -0.12, "final_state": 0.18}}, {"atom": "Si120", "which": "1.7 Å from the defect's centre", "place": "2.5 Å into the Si from interface 1", "bonds_angstrom": {"O256": 1.681, "Si5": 2.363, "Si109": 2.375, "Si107": 2.389}, "iao_charge": 0.46, "Si 2p shift, eV": {"HSE06": 0.99, "r²SCAN": 1.0, "PBEsol": 0.88}, "parts_of_PBEsol's_shift_eV": {"initial_state": 0.53, "final_state": 0.35}, "change_eV": {"HSE06": -0.05, "r²SCAN": -0.03, "PBEsol": -0.03}, "parts_of_PBEsol's_change_eV": {"initial_state": -0.14, "final_state": 0.11}}, {"atom": "O256", "which": "2.9 Å from the defect's centre", "place": "2.0 Å into the Si from interface 1", "bonds_angstrom": {"Si115": 1.673, "Si120": 1.681}, "bond_angles_degrees": [142], "iao_charge": -0.88, "O 1s shift, eV": {"HSE06": -1.51, "r²SCAN": -1.52, "PBEsol": -1.5}, "parts_of_PBEsol's_shift_eV": {"initial_state": 0.16, "final_state": -1.66}, "change_eV": {"HSE06": -0.05, "r²SCAN": -0.04, "PBEsol": -0.02}, "parts_of_PBEsol's_change_eV": {"initial_state": -0.11, "final_state": 0.09}}], "near_atoms_angstrom": {"Si5": [0.1, -0.33, 0.63], "Si120": [-1.18, 0.36, -1.23], "O238": [1.64, -0.82, 0.37], "H258": [-0.7, -1.51, 1.05], "O226": [0.22, 0.67, 1.89], "H259": [1.78, 1.48, -0.45], "O256": [-2.74, -0.05, -0.77], "Si109": [-0.22, -1.28, -2.66], "Si128": [2.31, -2.21, -0.23], "Si153": [-0.31, 1.98, 2.62], "Si119": [0.48, -3.13, -1.36], "Si107": [-1.31, 2.43, -2.42], "O211": [0.02, 3.28, 1.73], "Si111": [3.02, 1.79, -1.22], "O183": [-1.45, -3.63, 1.55], "Si166": [-1.13, -4.21, 0.03], "Si102": [3.48, 0.08, -2.77], "Si115": [-4.22, -0.52, -1.41], "O247": [-2.23, -2.33, 3.82], "Si101": [2.37, 3.71, -2.46], "Si161": [-1.54, -3.65, 3.17], "Si127": [4.98, 1.58, 0.13], "O189": [-0.07, -3.84, 3.78]}, "PBEsol's initial-state changes of the near atoms' lines, with no hole, eV": {"Si5 2p": -0.34, "Si120 2p": -0.14, "O238 1s": -0.02, "O226 1s": -0.03, "O256 1s": -0.11, "Si109 2p": 0.02, "Si128 2p": 0.0, "Si153 2p": 0.04, "Si119 2p": 0.04, "Si107 2p": 0.09, "O211 1s": 0.02, "Si111 2p": -0.12, "O183 1s": 0.01, "Si166 2p": 0.01, "Si102 2p": 0.01, "Si115 2p": -0.16, "O247 1s": 0.03, "Si101 2p": -0.14, "Si161 2p": 0.03, "Si127 2p": -0.08, "O189 1s": -0.02}}], "agreement_of_the_functionals_on_the_changes": {"margin": 0.1, "all methods": {"on_each_atom's_sign": {"agree": 0, "disagree": 0, "too_close_to_tell": 4}, "on_each_pair's_order": {"agree": 1, "disagree": 0, "too_close_to_tell": 5}}, "r²SCAN against HSE06": {"on_each_atom's_sign": {"agree": 0, "disagree": 0, "too_close_to_tell": 4}, "on_each_pair's_order": {"agree": 4, "disagree": 0, "too_close_to_tell": 2}, "mean_difference": 0.02, "mean_absolute_difference_as_percent_of_the_mean_size": null, "mean_absolute_difference_in_changes_between_atoms_as_percent_of_their_mean_size": null}, "PBEsol against HSE06": {"on_each_atom's_sign": {"agree": 0, "disagree": 0, "too_close_to_tell": 4}, "on_each_pair's_order": {"agree": 1, "disagree": 0, "too_close_to_tell": 5}, "mean_difference": 0.0025, "mean_absolute_difference_as_percent_of_the_mean_size": null, "mean_absolute_difference_in_changes_between_atoms_as_percent_of_their_mean_size": null}}, "median minutes for one hole on 32 CPUs, with each functional starting from the last one's orbitals": {"PBEsol": 4.1, "r²SCAN": 5.0, "HSE06": 21.3}, "run_times": ["single points of the ground state in VASP, in PBEsol, then r²SCAN, then HSE06, 2 runs (257 to 259 atoms): 2,164 to 2,826 s each on 32 vCPUs (AMD EPYC).", "single points with a core hole in VASP, in PBEsol, then r²SCAN, then HSE06, 15 runs (257 to 259 atoms): 1,223 to 2,353 s each on 32 vCPUs (AMD EPYC, Intel Xeon)."]}